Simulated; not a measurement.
{"formula": "HfB2", "space_group": "P6/mmm", "property": "relaxed structure and ground state", "method": {"name": "r²SCANh", "program": "dft", "in_general": "The crystal is relaxed with density functional theory in a plane-wave PAW code, using r²SCANh, a hybrid of r²SCAN with a tenth of exact exchange, with spin. DFT starts from a learned potential's guess (PET-MAD or PET-OMat) where that lies near the starting structure, and from the starting structure too where the guess goes far. A few collinear magnetic orders are tried wherever a moment survives, and the relaxation keeps the starting symmetry unless such an order lowers it. All this is at 0 K, for perfectly ordered crystals, without zero-point energy, spin–orbit coupling, a Hubbard U or long-range dispersion forces. Here r²SCAN relaxes each crystal first and searches its magnetic orders. r²SCANh then relaxes it again on a coarser k-mesh, and its energy is corrected to the usual mesh by the change that r²SCAN shows between the two. That leaves an error of about 2 meV per atom in an insulator, and up to 20 in a metal. Where both functionals give a crystal no moments and a gap of over 0.15 eV, and r²SCAN shows that the coarser mesh displaces its structure, that is corrected in the same way."}, "notes": ["r²SCANh began from r²SCAN's result, and ran on a coarser k-mesh. Its energy is corrected to the usual mesh by the change that r²SCAN shows between the two, which in a metal leaves it uncertain by 5 to 20 meV per atom."], "structure": {"cell": {"a": 3.133, "c": 3.479}, "sites": [["Hf", "1a", 0, 0, 0], ["B", "2d", "1/3", "2/3", 0.5]], "relaxed_in": "r²SCANh", "starting_structure": "a measured one from the Crystallography Open Database", "before_relaxation": {"space_group": "P6/mmm", "cell": {"a": 3.14, "c": 3.48}, "sites": [["Hf", "1a", 0, 0, 0], ["B", "2d", "1/3", "2/3", 0.5]]}}, "values": {"volume_Å3_per_atom": 9.86, "density_g_per_cm3": 11.23, "formation_energy_eV_per_atom": -1.093, "band_gap_eV": 0.0, "magnetic_order": "none"}, "measured": ["Measured at an unlisted temperature: a = 3.140 Å and c = 3.480 Å (Holleck, Journal of Nuclear Materials, 1967; COD 1510711). The relaxed volume is 0.5% smaller."], "notes_on_the_results": {"notes": ["Relaxed HfB₂: space group P6/mmm, 3 atoms in the primitive cell, 9.86 Å³ per atom, 11.23 g/cm³", "Neighbours: Hf has 12 B at 2.51 Å and 8 Hf (6 at 3.13 and 2 at 3.48 Å). B has 3 B at 1.81 Å and 6 Hf at 2.51 Å.", "Formation energy: −1.093 eV per atom, from hcp Hf (space group P6_3/mmc) and α-rhombohedral B (space group R-3m).", "Magnetism: no moments. No lower state with moments came from a search in r²SCAN.", "r²SCAN had relaxed the crystal to 9.88 Å³ per atom.", "Band gap (r²SCANh): none, so it is a metal."]}, "run_times": {"this_calculation": ["r²SCAN single point, 6 runs (3 atoms): from 1 s (1,210 k-points, light settings) to 5 s (1,210 k-points, spin-polarised, light settings) on 4 vCPUs, summing to 18 s.", "r²SCAN relaxation, 2 runs (3 atoms, 5 steps): 7 s (1,584 k-points) and 21 s (8,379 k-points) on 4 vCPUs (AMD EPYC).", "r²SCANh relaxation (3 atoms, 900 k-points, 4 steps): 55 s on 16 vCPUs (AMD EPYC).", "Together these used 18 vCPU-minutes."]}}